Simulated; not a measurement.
{"formula": "AgInTe0.2S1.8", "space_group": "I-42d", "property": "random alloy", "of": {"alloy": "AgIn(Te1-xSx)2", "x": 0.9}, "method": {"name": "r²SCAN+rVV10 on a special quasirandom cell of 80 atoms, at 0 K and without the entropy of mixing; the gap is HSE06's without spin–orbit coupling, self-consistent on one k-point, plus what a dense mesh adds in the end members, and with degenerate band edges averaged", "program": "The DFT code, and icet 4.0 for the arrangement", "known_error": "In our tests on 14 alloys of tetrahedral semiconductors, the gap (with spin–orbit coupling, where that was calculated) was on average 0.2 eV narrower than the measured one (mostly at low temperature); and six alloys' interaction parameters lay on average 0.03 eV from those fitted to phase diagrams, usually above."}, "notes": ["The cell holds only 4 Te atoms, so it is a rough stand-in for a random alloy, above all for the bowing.", "The distances are means over each shared site's 4 nearest atoms.", "The formation energy is relative to fcc Ag, fcc In, orthorhombic S₈ and trigonal Te."], "values": {"band_gap_eV": 1.31, "band_gap_with_spin_orbit_eV": 1.29, "gap_type": "direct", "valence_top_at": "Γ", "conduction_bottom_at": "Γ", "bowing_at_this_x_eV": 1.33, "bowing_with_spin_orbit_eV": 1.21, "end_members_gaps_in_this_structure_eV": {"AgInTe2": 0.99, "AgInS2": 1.48}, "mixing_energy_meV_per_atom": 8.5, "interaction_parameter_eV_per_shared_site": 0.188, "formation_energy_eV_per_atom": -0.522, "density_g_per_cm3": 5.08, "volume_Å3_per_atom": 24.98, "volume_above_vegards_law_percent": -0.4, "mean_nearest_neighbour_distances_Å": {"Ag–Te": 2.79, "Ag–S": 2.55, "In–Te": 2.75, "In–S": 2.48}}, "structure": {"cell": {"a": 5.922, "c": 11.393}, "sites": [["Ag", "4a", 0, 0, 0], ["In", "4b", 0, 0, 0.5], [{"Te": 0.1, "S": 0.9}, "8d", 0.2583, 0.25, 0.125]], "relaxed_in": "r²SCAN+rVV10", "starting_structure": "one between the relaxed AgInTe2 and AgInS2, both begun in the structure of AgInTe2, which is a measured one from the Crystallography Open Database"}, "ground_state": {"method": "r²SCAN+rVV10", "program": "dft", "energy_above_hull_meV_per_atom": 22}, "notes_on_the_results": {"notes": ["The gap with spin–orbit coupling is HSE06's, less the 0.02 eV that the coupling takes from r²SCAN+rVV10's gap in this cell.", "Among measured and predicted phases the hull is of AgInS2 (I-42d), AgIn5S8 (F-43m) and Ag2Te (P2_1/c), and lies 14 meV per atom below the end members in this structure, from which the mixing energy is taken.", "The structure is the supercell's average, in AgInTe2's symmetry, and the atoms lie up to 0.61 Å from its sites. A learned potential took the relaxation's first steps, and DFT finished it."]}, "run_times": {"this_property": ["r²SCAN+rVV10 single point, 4 runs (8 atoms): from 6 s (32 k-points, spin-polarised) to 13 s (128 k-points) on 4 vCPUs, summing to 37 s.", "r²SCAN+rVV10 relaxation (8 atoms, 75 k-points, 4 steps): 10 s on 4 vCPUs (AMD EPYC 9R45).", "r²SCAN+rVV10 single point with band energies, 2 runs (8 atoms, 5×5×5 k-mesh): 11 s (bands at 3 k-points) and 65 s (bands at 61 k-points) on 4 vCPUs.", "r²SCAN+rVV10+SOC single point with band energies, 2 runs (8 atoms, 75 k-points): 10 s (bands at 9 k-points) and 49 s (with a search for the band edges over many further k-points) on 16 vCPUs.", "The learned potential PET-MAD, first guess at the structure, which DFT may not use (8 atoms): 15 s on 4 vCPUs (AMD EPYC).", "r²SCAN+rVV10 single point, 5 runs (8 atoms): from 9 s (200 k-points) to 16 s (80 k-points) on 4 vCPUs (AMD EPYC), summing to 62 s.", "r²SCAN+rVV10 relaxation (8 atoms, 5×5×5 k-mesh, 5 steps): 13 s on 4 vCPUs (AMD EPYC).", "r²SCAN+rVV10 relaxation (80 atoms, 2×2×2 k-mesh, 5 steps): 62 s on 16 vCPUs (AMD EPYC).", "r²SCAN+rVV10 single point with band energies, 4 runs (8 atoms): from 7 s (10 k-points, bands at 1 k-point) to 18 s (147 k-points, bands at 70 k-points) on 4 vCPUs (AMD EPYC), summing to 41 s.", "r²SCAN+rVV10 single point with band energies (80 atoms, 1 k-point, bands at 1 k-point): 16 s on 16 vCPUs (AMD EPYC).", "The learned potential PET-MAD, relaxations of the shaken end members, with the choice of their supercell (80 atoms): 52 s on 4 vCPUs (AMD EPYC).", "HSE06 single point with band energies, 4 runs (8 atoms, bands at 1 k-point): from 12 s to 19 s (both of those: 75 k-points) on 16 vCPUs (AMD EPYC), summing to 59 s.", "icet and the learned potential PET-MAD, search for a special quasirandom structure, and its relaxation to start DFT from (80 atoms): 48 s on 4 vCPUs (AMD EPYC).", "r²SCAN+rVV10+SOC single point with band energies, 2 runs (8 atoms, 10 k-points, bands at 1 k-point): 11 to 20 s each on 4 vCPUs (AMD EPYC).", "r²SCAN+rVV10+SOC single point with band energies (80 atoms, 1 k-point, bands at 1 k-point): 60 s on 16 vCPUs (AMD EPYC).", "HSE06 single point with unfolded bands (80 atoms, 1 k-point, bands at 1 k-point): 25 min on 16 vCPUs (AMD EPYC).", "Together these used 8.1 vCPU-hours.", "Of these, the runs added for a random alloy's supercell (methods run: r²SCAN+rVV10, a learned potential, HSE06, r²SCAN+rVV10+SOC) used 7.8 vCPU-hours.", "A calculation may also rest on runs that weren't added for it.", "Its runs, timed or not, include those on its pure end members."]}}